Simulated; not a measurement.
{"formula": "Sr8Mg3FeMo4O24", "space_group": "C2/m", "property": "electric field gradients and quadrupole couplings", "method": {"name": "r²SCAN+U (U = 2.5 eV on Fe and 2.7 eV on Mo)", "program": "dft", "known_error": "In our tests on 74 crystals, none a known magnet or with a U, 83 quadrupole couplings lay typically 10% from the measured ones, but small ones can be far off, and in four salts with nearly degenerate d orbitals Fe's Mössbauer splittings were mostly 1.6 to 3 times too large."}, "notes": ["The gradients are for atoms at rest. Vzz is the tensor's principal value of largest size. A coupling is the size of eQVzz/h, for the isotope's tabulated quadrupole moment Q (Stone, IAEA, INDC(NDS)-0833, 2021). A site's number counts its element's sites in the structure's order.", "The gradients are those of the magnetic state, whose order, uneven filling of the orbitals or slight distortion can give a site a gradient or an asymmetry that the structure's symmetry forbids. Where it makes a site's atoms differ, the largest is given. An NQR line leaves out the hyperfine field of that order, which would split it.", "The remaining notes are on the crystal's structure and ground state.", "The crystal's structure is within 0.1 Å of space group I4/m.", "In our tests on oxides, the gap in r²SCAN with a U missed measured ones by 0.5 eV on average, and was about as often too wide as too narrow.", "r²SCAN+U can choose the wrong magnetic order, or give one to a crystal that really has none.", "With a U, an order of the d orbitals can distort a crystal far more than it really does."], "caution": "Some of these results are doubtful; see the notes after them.", "structure": {"cell": {"a": 11.112, "b": 15.984, "c": 7.847, "beta": 134.85}, "sites": [["Sr", "8j", 0.2486, 0.126, 0.4982], ["Sr", "8j", 0.2488, 0.1258, 0.9978], ["Mg", "2a", 0, 0, 0], ["Mg", "4h", 0, 0.2503, 0.5], ["Fe", "2b", 0, 0.5, 0], ["Mo", "2c", 0, 0, 0.5], ["Mo", "2d", 0, 0.5, 0.5], ["Mo", "4g", 0, 0.2496, 0], ["O", "4g", 0, 0.1291, 0], ["O", "4g", 0, 0.369, 0], ["O", "4h", 0, 0.121, 0.5], ["O", "4h", 0, 0.3803, 0.5], ["O", "4i", 0.0404, 0, 0.7808], ["O", "4i", 0.2387, 0, 0.6967], ["O", "4i", 0.2605, 0, 0.2998], ["O", "4i", 0.46, 0, 0.2182], ["O", "8j", 0.0344, 0.2501, 0.2753], ["O", "8j", 0.2412, 0.2486, 0.2066]], "relaxed_in": "r²SCAN+U (U = 2.5 eV on Fe and 2.7 eV on Mo)", "starting_structure": "a calculated one from the Materials Project"}, "values": {"sites": {"Sr1": {"Vzz_1e21_V_per_m2": -3.65, "asymmetry": 0.14, "isotope": "87Sr", "quadrupole_coupling_size_MHz": 26.9, "highest_NQR_line_MHz": 4.48}, "Sr2": {"Vzz_1e21_V_per_m2": -3.72, "asymmetry": 0.05, "isotope": "87Sr", "quadrupole_coupling_size_MHz": 27.4, "highest_NQR_line_MHz": 4.57}, "Mg1": {"Vzz_1e21_V_per_m2": 0.186, "asymmetry": 0.45, "Vzz_axis": "towards a neighbouring O", "isotope": "25Mg", "quadrupole_coupling_size_MHz": 0.893, "highest_NQR_line_MHz": 0.258}, "Mg2": {"Vzz_1e21_V_per_m2": 0.26, "asymmetry": 0.4, "Vzz_axis": "along b (towards a neighbouring O)", "isotope": "25Mg", "quadrupole_coupling_size_MHz": 1.24, "highest_NQR_line_MHz": 0.361}, "Fe": {"Vzz_1e21_V_per_m2": 15.4, "asymmetry": 0.05}, "Mo1": {"Vzz_1e21_V_per_m2": 1.8, "asymmetry": 0.91, "isotope": "95Mo", "quadrupole_coupling_size_MHz": 0.96, "highest_NQR_line_MHz": 0.258}, "Mo2": {"Vzz_1e21_V_per_m2": 3.1, "asymmetry": 0.37, "isotope": "95Mo", "quadrupole_coupling_size_MHz": 1.65, "highest_NQR_line_MHz": 0.482}, "Mo3": {"Vzz_1e21_V_per_m2": 0.81, "asymmetry": 0.47, "isotope": "95Mo", "quadrupole_coupling_size_MHz": 0.431, "highest_NQR_line_MHz": 0.124}, "O1": {"Vzz_1e21_V_per_m2": 0.81, "asymmetry": 0.57, "isotope": "17O", "quadrupole_coupling_size_MHz": 0.501, "highest_NQR_line_MHz": 0.142}, "O2": {"Vzz_1e21_V_per_m2": 1.55, "asymmetry": 0.55, "isotope": "17O", "quadrupole_coupling_size_MHz": 0.957, "highest_NQR_line_MHz": 0.273}, "O3": {"Vzz_1e21_V_per_m2": 0.98, "asymmetry": 0.36, "isotope": "17O", "quadrupole_coupling_size_MHz": 0.605, "highest_NQR_line_MHz": 0.177}, "O4": {"Vzz_1e21_V_per_m2": -0.55, "asymmetry": 0.65, "isotope": "17O", "quadrupole_coupling_size_MHz": 0.34, "highest_NQR_line_MHz": 0.095}, "O5": {"Vzz_1e21_V_per_m2": 0.76, "asymmetry": 0.81, "isotope": "17O", "quadrupole_coupling_size_MHz": 0.47, "highest_NQR_line_MHz": 0.128}, "O6": {"Vzz_1e21_V_per_m2": 1.83, "asymmetry": 0.4, "isotope": "17O", "quadrupole_coupling_size_MHz": 1.13, "highest_NQR_line_MHz": 0.329}, "O7": {"Vzz_1e21_V_per_m2": 0.72, "asymmetry": 0.3, "isotope": "17O", "quadrupole_coupling_size_MHz": 0.444, "highest_NQR_line_MHz": 0.131}, "O8": {"Vzz_1e21_V_per_m2": 2.63, "asymmetry": 0.14, "isotope": "17O", "quadrupole_coupling_size_MHz": 1.63, "highest_NQR_line_MHz": 0.486}, "O9": {"Vzz_1e21_V_per_m2": 0.66, "asymmetry": 0.65, "isotope": "17O", "quadrupole_coupling_size_MHz": 0.409, "highest_NQR_line_MHz": 0.115}, "O10": {"Vzz_1e21_V_per_m2": 0.94, "asymmetry": 0.24, "isotope": "17O", "quadrupole_coupling_size_MHz": 0.584, "highest_NQR_line_MHz": 0.173}}}, "ground_state": {"method": "r²SCAN+U", "program": "dft", "energy_above_hull_meV_per_atom": 3, "magnetic_order": "antiferromagnetic"}, "notes_on_the_results": {"notes": ["Where the asymmetry is near 1, Vzz's sign and axis say little.", "The remaining notes are on the crystal's structure and ground state.", "The crystal's relaxation began in space group I4/m with 40 atoms in the primitive cell, and didn't keep that symmetry.", "The electrons with a U may settle in several states, and this is the lowest that a search found in this cell."]}, "run_times": {"this_property": ["r²SCAN+U single point with electric field gradients (80 atoms, 45 k-points, spin-polarised): 4.0 min on 16 vCPUs (AMD EPYC)."]}}